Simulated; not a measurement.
{"formula": "Ti2InN", "space_group": "P6_3/mmc", "property": "surface energy and work function", "of": {"face": "(0 0 0 1)", "termination": "half a plane of In, with Ti at 2.39 Å beneath it as cut"}, "method": {"name": "r²SCAN on a slab", "program": "dft", "known_error": "In our r²SCAN tests, work functions were 0.2 eV too low on average and up to 0.7 (37 faces of 16 crystals), and five elements' mean surface energies within 21% of measurement; compounds' are untested."}, "notes": ["The surface stress is rough: in our test on one face of a metal, it went from 0.8 to 1.9 N/m with the mesh and the thickness.", "The cut leaves half of one plane on each side, and a face that ends in a whole plane can have very different values.", "The cut breaks 36.7 Ti–In (2.97 Å) and 24.5 In–In (3.07 Å) bonds per nm², for the two new faces together.", "The slab is bare and stoichiometric. A learned potential (PET-OMat) chose its cut and starting positions, from which r²SCAN relaxed it. A reconstruction may have been missed, and no other thickness was tried."], "structure": {"cell": {"a": 3.072, "c": 14.001}, "sites": [["Ti", "4f", "1/3", "2/3", 0.5795], ["In", "2c", "1/3", "2/3", 0.25], ["N", "2a", 0, 0, 0]], "relaxed_in": "r²SCAN", "starting_structure": "a calculated one from the Materials Project", "slab": {"atoms": 16, "thickness_A": 14.0, "surface_cell": {"a": 3.07, "b": 5.32, "gamma": 90.0}}}, "values": {"surface_energy_J_per_m2": 1.82, "work_function_eV": 4.46, "tensile_surface_stress_averaged_over_directions_N_per_m": 3.2, "outer_atoms_move_out_from_slab_middle_A": {"In": -0.03}}, "ground_state": {"method": "r²SCAN", "program": "dft", "energy_above_hull_meV_per_atom": 0, "magnetic_order": "none"}, "notes_on_the_results": {"notes": ["Another cut of this face gives 1.92 J/m², as the mean of its two sides."]}, "run_times": {"this_property": ["The learned potential PET-OMat, first guess at the structure, which DFT may not use (8 atoms): 10 s on 4 vCPUs (AMD EPYC).", "The learned potential PET-OMat, screening and relaxations of candidate slabs, 3 runs (at most 112 atoms): from 47 s (1 face) to 3.3 min (13 faces) on 16 vCPUs (AMD EPYC), summing to 5.0 min.", "r²SCAN relaxation in a fixed cell (8 atoms, 144 k-points, cell with vacuum, 5 steps): 45 s on 4 vCPUs (AMD EPYC).", "r²SCAN relaxation in a fixed cell, 5 runs (cell with vacuum): from 1.9 min (16 atoms, 84 k-points, 5 steps) to 15 min (64 atoms, 18 k-points, 6 steps) on 16 vCPUs, summing to 41 min.", "r²SCAN single point, 4 runs (8 atoms): from 16 s (1,620 k-points) to 2.6 min (1,800 k-points) on 4 vCPUs (Intel Xeon), summing to 4.9 min.", "r²SCAN single point, 8 runs: from 10 s (16 atoms, 990 k-points) to 6.1 min (64 atoms, 36 k-points, cell with vacuum) on 16 vCPUs, summing to 14 min.", "Together these used 16 vCPU-hours.", "These runs were for 6 cuts of its faces together."]}}